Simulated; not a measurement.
{"formula": "Cs2Mg3SnAs4", "space_group": "Cm", "property": "electric field gradients and quadrupole couplings", "method": {"name": "r²SCAN+rVV10", "program": "dft", "known_error": "In our tests on 74 crystals, 83 quadrupole couplings of various elements lay typically 10% from the measured ones, and within 25% four times in five, though small ones can be far off."}, "notes": ["The gradients are for atoms at rest. Vzz is the tensor's principal value of largest size. A coupling is the size of eQVzz/h, for the isotope's tabulated quadrupole moment Q (Stone, IAEA, INDC(NDS)-0833, 2021). A site's number counts its element's sites in the structure's order.", "Spin–orbit coupling is left out, which can move the gradients at and beside Sn. In our tests it moved some heavy elements' by next to nothing, and Bi's in Bi₂Se₃ by over half."], "caution": "Some of these results are doubtful; see the notes after them.", "structure": {"cell": {"a": 19.225, "b": 4.409, "c": 7.654, "beta": 113.5}, "sites": [["Cs", "2a", 0, 0, 0], ["Cs", "2a", 0.4961, 0, 0.5054], ["Mg", "2a", 0.1826, 0, 0.8412], ["Mg", "2a", 0.2907, 0, 0.615], ["Mg", "2a", 0.6804, 0, 0.3628], ["Sn", "2a", 0.7994, 0, 0.1513], ["As", "2a", 0.1407, 0, 0.4767], ["As", "2a", 0.3457, 0, 0.014], ["As", "2a", 0.6509, 0, 0.9892], ["As", "2a", 0.8447, 0, 0.5215]], "relaxed_in": "r²SCAN+rVV10", "starting_structure": "a calculated one, made by putting other elements into a structure from the Materials Project or the Crystallography Open Database and relaxing it with the learned potential PET-OMat"}, "values": {"sites": {"Cs1": {"Vzz_1e21_V_per_m2": -11.5, "asymmetry": 0.32, "isotope": "133Cs", "quadrupole_coupling_size_MHz": 0.956, "highest_NQR_line_MHz": 0.203}, "Cs2": {"Vzz_1e21_V_per_m2": -12.6, "asymmetry": 0.35, "isotope": "133Cs", "quadrupole_coupling_size_MHz": 1.04, "highest_NQR_line_MHz": 0.221}, "Mg1": {"Vzz_1e21_V_per_m2": 1.54, "asymmetry": 0.75, "isotope": "25Mg", "quadrupole_coupling_size_MHz": 7.42, "highest_NQR_line_MHz": 2.05}, "Mg2": {"Vzz_1e21_V_per_m2": 1.15, "asymmetry": 0.49, "isotope": "25Mg", "quadrupole_coupling_size_MHz": 5.54, "highest_NQR_line_MHz": 1.59}, "Mg3": {"Vzz_1e21_V_per_m2": 1.48, "asymmetry": 0.92, "isotope": "25Mg", "quadrupole_coupling_size_MHz": 7.12, "highest_NQR_line_MHz": 1.91}, "Sn": {"Vzz_1e21_V_per_m2": -8.19, "asymmetry": 0.95}, "As1": {"Vzz_1e21_V_per_m2": 2.23, "asymmetry": 0.36, "Vzz_axis": "towards a neighbouring Mg", "isotope": "75As", "quadrupole_coupling_size_MHz": 16.8, "highest_NQR_line_MHz": 8.58}, "As2": {"Vzz_1e21_V_per_m2": -21.0, "asymmetry": 0.79, "Vzz_axis": "at 84° to its shortest bond (to Sn)", "isotope": "75As", "quadrupole_coupling_size_MHz": 158, "highest_NQR_line_MHz": 87.0}, "As3": {"Vzz_1e21_V_per_m2": 21.1, "asymmetry": 0.04, "Vzz_axis": "towards a neighbouring Sn", "isotope": "75As", "quadrupole_coupling_size_MHz": 159, "highest_NQR_line_MHz": 79.4}, "As4": {"Vzz_1e21_V_per_m2": 22.6, "asymmetry": 0.07, "Vzz_axis": "towards a neighbouring Sn", "isotope": "75As", "quadrupole_coupling_size_MHz": 170, "highest_NQR_line_MHz": 85.2}}}, "ground_state": {"method": "r²SCAN+rVV10", "program": "dft", "energy_above_hull_meV_per_atom": 3, "magnetic_order": "none"}, "notes_on_the_results": {"notes": ["By Löwdin's projections, As2's p orbital along the axis of Vzz holds 1.61 electrons, and the two across it 1.20 each on average; As3's p orbital along the axis of Vzz holds 1.14 electrons, and the two across it 1.62 each on average; As4's p orbital along the axis of Vzz holds 1.14 electrons, and the two across it 1.60 each on average. These counts move charge from anions to cations, so they compare only between sites with like neighbours, and to about 0.03 electron. In our tests such counts followed large changes of a gradient, but not always those of about 10%.", "Where the asymmetry is near 1, Vzz's sign and axis say little.", "The remaining notes are on the crystal's structure and ground state.", "In r²SCAN+rVV10, a gap as narrow as this crystal's is often half the real one, or less."]}, "run_times": {"this_property": ["r²SCAN+rVV10 single point with electric field gradients, 2 runs (10 atoms): 68 s (768 k-points) and 2.0 min (1,440 k-points) on 16 vCPUs (Intel Xeon).", "r²SCAN+rVV10 single point (10 atoms, 405 k-points): 22 s on 16 vCPUs (AMD EPYC).", "Together these used 56 vCPU-minutes."]}}